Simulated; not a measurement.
{"series": "Ti(N(CH3)2)2Cl2* + AlH2* → Ti(N(CH3)2)2Cl* + AlH2Cl*, on the clean faces of conductors", "what_changes": "the face", "about": "These values are gathered from the members' own records, and the series may have further members that aren't given here. A pair of members is compared in the methods that have both. The methods disagree on it if two put it in opposite orders, each by more than any stated margin, and it's otherwise too close to tell if one is within that margin. Signs are counted likewise. A percentage is null where the mean size is within the margin. Agreement between methods doesn't show that they're right.", "quantities": [{"quantity": "the reaction's energy, in eV", "methods_and_checks": ["Plane-wave PAW DFT. rev-vdW-DF2 made the structures and vibrations, from starts that learned potentials proposed, and r²SCAN+rVV10, optB88-vdW and RPBE are single points on those structures. optB88-vdW is close kin to rev-vdW-DF2, so their agreement shows little, and RPBE has no dispersion, so it binds large fragments too weakly. A star marks what is adsorbed. Each fragment is alone in its cell on a clean face, where a film that grows is crowded and rough. Energies are electronic, with no zero-point energy unless they say so. Against 9 binding energies of H, O and small molecules on Ru, Rh and Ir, derived from measurements, the mean absolute error was 0.33 eV (29% of the mean size) in rev-vdW-DF2, 0.49 (43%) in r²SCAN+rVV10, 0.33 (29%) in optB88-vdW and 0.29 (25%) in RPBE. In rev-vdW-DF2, all of them were too strong. RPBE's error is mostly that of NH₃ and two alkanes, which it binds too weakly or not at all. In rev-vdW-DF2, 7 differences between them of over 0.2 eV (0.61 on average) were 25% off, and 100% had the right sign. So rev-vdW-DF2 missed our pass mark (0.2 eV and 25%, with differences under 50% off and 85% right in sign). Trends between faces are barely tested. No measured case had a halogen, a precursor or a large ligand, or was on Mo or a compound. In all 26 whole reactions that were checked against tabulated enthalpies (of metal halides, carbonyls and RuO₄), all four methods put the way from the gaseous precursor to the film too far uphill, by a mean 1.6 to 1.9 eV a molecule (47% to 57% of the mean size). Their spread doesn't show this error, and how it's shared among the steps is unknown."], "members": [{"member": "Al₃Ti(110)", "rev-vdW-DF2": -0.14, "r²SCAN+rVV10": -0.21, "optB88-vdW": -0.15, "RPBE": -0.49}, {"member": "γ-TiAl(110)", "note": "AlH2Cl* is 0.14 eV higher in rev-vdW-DF2 in the lowest pose found with no bond past the usual limit.", "rev-vdW-DF2": -0.22, "r²SCAN+rVV10": -0.25, "optB88-vdW": -0.19, "RPBE": -0.44}], "agreement": {"margin": 0.05, "all methods but RPBE": {"on_each_member's_sign": {"agree": 2, "disagree": 0}, "on_each_pair's_order": {"agree": 0, "disagree": 0, "too_close_to_tell": 1}}, "all methods": {"on_each_member's_sign": {"agree": 2, "disagree": 0}, "on_each_pair's_order": {"agree": 0, "disagree": 0, "too_close_to_tell": 1}}, "r²SCAN+rVV10 against rev-vdW-DF2": {"on_each_member's_sign": {"agree": 2, "disagree": 0}, "on_each_pair's_order": {"agree": 0, "disagree": 0, "too_close_to_tell": 1}, "mean_difference": -0.05, "mean_absolute_difference_as_percent_of_the_mean_size": 27.8, "mean_absolute_difference_in_changes_between_members_as_percent_of_their_mean_size": 50.0}, "optB88-vdW against rev-vdW-DF2": {"on_each_member's_sign": {"agree": 2, "disagree": 0}, "on_each_pair's_order": {"agree": 0, "disagree": 0, "too_close_to_tell": 1}, "mean_difference": 0.01, "mean_absolute_difference_as_percent_of_the_mean_size": 11.1, "mean_absolute_difference_in_changes_between_members_as_percent_of_their_mean_size": 50.0}, "RPBE against rev-vdW-DF2": {"on_each_member's_sign": {"agree": 2, "disagree": 0}, "on_each_pair's_order": {"agree": 0, "disagree": 0, "too_close_to_tell": 1}, "mean_difference": -0.285, "mean_absolute_difference_as_percent_of_the_mean_size": 158.3, "mean_absolute_difference_in_changes_between_members_as_percent_of_their_mean_size": 162.5}}}, {"quantity": "the barrier, as the rise from the reactants to the highest of them, the top and the products, in eV", "methods_and_checks": ["Plane-wave PAW DFT. rev-vdW-DF2 made the structures and vibrations, from starts that learned potentials proposed, and r²SCAN+rVV10, optB88-vdW and RPBE are single points on those structures. optB88-vdW is close kin to rev-vdW-DF2, so their agreement shows little, and RPBE has no dispersion, so it binds large fragments too weakly. A star marks what is adsorbed. Each fragment is alone in its cell on a clean face, where a film that grows is crowded and rough. Energies are electronic, with no zero-point energy unless they say so. Against 15 barriers of small molecules on Ru, Rh, Ir and NiAl, derived from measurements (three are those of functionals that match molecular beams, one of them RPBE), the mean absolute error was 0.41 eV (46% of the mean size) in rev-vdW-DF2, 0.50 (55%) in r²SCAN+rVV10, 0.35 (39%) in optB88-vdW and 0.16 (18%) in RPBE. On average rev-vdW-DF2 put the 7 from the gas 0.56 eV (77%) too low, the 5 splittings on the surface 0.29 eV (31%) too low and the 3 recombinations 0.28 eV (22%) too high. In rev-vdW-DF2, 29 differences between them of over 0.2 eV (0.87 on average) were 58% off, and 86% had the right sign. So rev-vdW-DF2 missed our pass mark (0.2 eV and 25%, with differences under 50% off and 85% right in sign). RPBE met it. Trends between faces are barely tested. No measured case had a halogen, a precursor or a large ligand, or was on Mo or a silicide. In all 26 whole reactions that were checked against tabulated enthalpies (of metal halides, carbonyls and RuO₄), all four methods put the way from the gaseous precursor to the film too far uphill, by a mean 1.6 to 1.9 eV a molecule (47% to 57% of the mean size). Their spread doesn't show this error, and how it's shared among the steps is unknown."], "members": [{"member": "Al₃Ti(110)", "rev-vdW-DF2": 0.52, "r²SCAN+rVV10": 0.53, "optB88-vdW": 0.52, "RPBE": 0.5}, {"member": "γ-TiAl(110)", "note": "AlH2Cl* is 0.14 eV higher in rev-vdW-DF2 in the lowest pose found with no bond past the usual limit.", "rev-vdW-DF2": 0.55, "r²SCAN+rVV10": 0.59, "optB88-vdW": 0.55, "RPBE": 0.52}], "agreement": {"margin": 0.05, "all methods but RPBE": {"on_each_member's_sign": {"agree": 2, "disagree": 0}, "on_each_pair's_order": {"agree": 0, "disagree": 0, "too_close_to_tell": 1}}, "all methods": {"on_each_member's_sign": {"agree": 2, "disagree": 0}, "on_each_pair's_order": {"agree": 0, "disagree": 0, "too_close_to_tell": 1}}, "r²SCAN+rVV10 against rev-vdW-DF2": {"on_each_member's_sign": {"agree": 2, "disagree": 0}, "on_each_pair's_order": {"agree": 0, "disagree": 0, "too_close_to_tell": 1}, "mean_difference": 0.025, "mean_absolute_difference_as_percent_of_the_mean_size": 4.7, "mean_absolute_difference_in_changes_between_members_as_percent_of_their_mean_size": null}, "optB88-vdW against rev-vdW-DF2": {"on_each_member's_sign": {"agree": 2, "disagree": 0}, "on_each_pair's_order": {"agree": 0, "disagree": 0, "too_close_to_tell": 1}, "mean_difference": 0.0, "mean_absolute_difference_as_percent_of_the_mean_size": 0.0, "mean_absolute_difference_in_changes_between_members_as_percent_of_their_mean_size": null}, "RPBE against rev-vdW-DF2": {"on_each_member's_sign": {"agree": 2, "disagree": 0}, "on_each_pair's_order": {"agree": 0, "disagree": 0, "too_close_to_tell": 1}, "mean_difference": -0.025, "mean_absolute_difference_as_percent_of_the_mean_size": 4.7, "mean_absolute_difference_in_changes_between_members_as_percent_of_their_mean_size": null}}}]}